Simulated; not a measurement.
{"formula": "Li4FeNbTe2O12", "space_group": "P1", "property": "altermagnetism and spin splitting", "method": {"name": "r²SCAN+U (U = 2.5 eV on Fe)", "program": "dft", "known_error": "Its classing of a given order agreed with a second analysis for all 137 antiferromagnets in our tests, so it is as sure as the calculated order and structure."}, "notes": ["The values leave out spin–orbit coupling.", "The remaining notes are on the crystal's structure and ground state.", "In our tests on oxides, the gap in r²SCAN with a U missed measured ones by 0.5 eV on average, and was about as often too wide as too narrow.", "r²SCAN+U can choose the wrong magnetic order, or give one to a crystal that really has none."], "caution": "The crystal's structure or ground state is in some doubt; see the notes after the results.", "values": {"is_altermagnet": false, "largest_spin_moment_within_a_sphere_μB": 3.97}, "structure": {"cell": {"a": 5.09, "b": 5.394, "c": 7.419, "alpha": 85.56, "beta": 89.89, "gamma": 89.93}, "sites": [["Li", "1a", 0, 0, 0], ["Li", "1a", 0.0044, 0.0303, 0.5373], ["Li", "1a", 0.5013, 0.3637, 0.9437], ["Li", "1a", 0.5076, 0.4785, 0.5261], ["Fe", "1a", 0.0031, 0.4442, 0.7315], ["Nb", "1a", 0.5035, 0.9204, 0.2369], ["Te", "1a", 0.0039, 0.4284, 0.2288], ["Te", "1a", 0.4997, 0.9219, 0.7334], ["O", "1a", 0.1286, 0.4082, 0.9893], ["O", "1a", 0.1884, 0.1119, 0.2891], ["O", "1a", 0.2001, 0.7447, 0.6587], ["O", "1a", 0.3151, 0.2241, 0.6688], ["O", "1a", 0.3181, 0.603, 0.2936], ["O", "1a", 0.3774, 0.9294, 0.98], ["O", "1a", 0.6313, 0.9142, 0.4824], ["O", "1a", 0.6694, 0.6089, 0.7825], ["O", "1a", 0.704, 0.2296, 0.16], ["O", "1a", 0.8045, 0.1045, 0.7866], ["O", "1a", 0.8238, 0.7342, 0.1628], ["O", "1a", 0.8786, 0.4073, 0.4686]], "relaxed_in": "r²SCAN+U (U = 2.5 eV on Fe)", "starting_structure": "a calculated one from the Alexandria database"}, "ground_state": {"method": "r²SCAN+U", "program": "dft", "energy_above_hull_meV_per_atom": 13, "magnetic_order": "antiferromagnetic"}, "notes_on_the_results": {"notes": ["In the calculated order, spins are opposed in all of the Fe–Fe pairs at 5.09 Å and in all at 5.39 Å. The real crystal's pattern can be another.", "It isn't an altermagnet, since a translation takes one spin's atoms to the other's, which makes the two spins' bands the same at every k-point. None of the orders that were searched is one.", "The remaining notes are on the crystal's structure and ground state.", "The crystal's relaxation moved far from the starting structure."]}}